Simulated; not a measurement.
{"formula": "Au4In2SnSb", "space_group": "Fmmm", "property": "electric field gradients and quadrupole couplings", "method": {"name": "r²SCAN", "program": "dft", "known_error": "These runs use's own PAW data, which differ from the ground state's."}, "notes": ["The gradients are for atoms at rest. Vzz is the tensor's principal value of largest size. A coupling is the size of eQVzz/h, for the isotope's tabulated quadrupole moment Q (Stone, IAEA, INDC(NDS)-0833, 2021). A site's number counts its element's sites in the structure's order.", "Spin–orbit coupling is left out, which can move the gradients at and beside Au, In, Sn and Sb. In our tests it moved some heavy elements' by next to nothing, and Bi's in Bi₂Se₃ by over half."], "caution": "Some of these results are doubtful; see the notes after them.", "structure": {"cell": {"a": 7.723, "b": 8.337, "c": 11.41}, "sites": [["Au", "8e", 0.25, 0.25, 0], ["Au", "8i", 0, 0, 0.2473], ["In", "8f", 0.25, 0.25, 0.25], ["Sn", "4a", 0, 0, 0], ["Sb", "4b", 0, 0, 0.5]], "relaxed_in": "r²SCAN", "starting_structure": "a calculated one from the Alexandria database"}, "values": {"sites": {"Au1": {"Vzz_1e21_V_per_m2": -11.9, "asymmetry": 0.73, "Vzz_axis": "at 19° to its shortest bond (to Sb)", "isotope": "197Au", "quadrupole_coupling_size_MHz": 157, "highest_NQR_line_MHz": 85.1}, "Au2": {"Vzz_1e21_V_per_m2": -6.92, "asymmetry": 0.54, "Vzz_axis": "along c (along its bonds to Sb and Sn)", "isotope": "197Au", "quadrupole_coupling_size_MHz": 91.5, "highest_NQR_line_MHz": 48.0}, "In": {"Vzz_1e21_V_per_m2": 3.81, "asymmetry": 0.85, "isotope": "115In", "quadrupole_coupling_size_MHz": 71.1, "highest_NQR_line_MHz": 11.1}, "Sn": {"Vzz_1e21_V_per_m2": 5.96, "asymmetry": 0.55}, "Sb": {"Vzz_1e21_V_per_m2": 2.61, "asymmetry": 0.67, "isotope": "121Sb", "quadrupole_coupling_size_MHz": 34.3, "highest_NQR_line_MHz": 9.57}}}, "ground_state": {"method": "r²SCAN", "program": "dft", "energy_above_hull_meV_per_atom": 50, "magnetic_order": "none"}, "notes_on_the_results": {"notes": ["By Löwdin's projections in the DFT code, Au1's d orbitals hold 9.64 electrons, and dxy + dx²−y² − (dxz + dyz)/2 − dz² is +0.03, with z along the axis of Vzz; Au2's d orbitals hold 9.64 electrons, and dxy + dx²−y² − (dxz + dyz)/2 − dz² is +0.02, with z along the axis of Vzz. These counts move charge from anions to cations, so they compare only between sites with like neighbours, and to about 0.03 electron. A positive imbalance makes Vzz more positive, but uneven p orbitals, which aren't counted, often outweigh it.", "The gradient at Au1 and Au2 is less sure than the known error says. Those of linear gold(I) were 11 to 38% too small, and those of square-planar gold(III) up to 1.9 mm/s off, most of all where the measured one is near zero.", "At In, Sn and Sb, a coarser mesh of k-points may change the gradient by up to a quarter, or by 0.04 × 10²¹ V/m² where it is small.", "Where the asymmetry is near 1, Vzz's sign and axis say little."]}, "run_times": {"this_property": ["r²SCAN single point with electric field gradients (8 atoms, 2,304 k-points): 3.1 min on 4 vCPUs (Intel Xeon).", "r²SCAN single point with electric field gradients on a coarser k-mesh as a check (8 atoms, 1,152 k-points): 74 s on 4 vCPUs (Intel Xeon).", "r²SCAN single point (8 atoms, 576 k-points): 44 s on 4 vCPUs (AMD EPYC).", "Together these used 20 vCPU-minutes."]}}